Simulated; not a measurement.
{"formula": "TbErAg2Se4", "space_group": "Cmm2", "property": "point defect", "of": {"defect": "Mg on Er's site"}, "method": {"name": "HSE06 supercell at one k-point, with the atoms held where r²SCAN left them after a search in PBEsol, and corrected for its size", "program": "VASP 6.6.1, with our DFT code for the band gap and the permittivities, and pydefect 0.10.1 for the correction"}, "notes": ["Charges from +1 to −1 were calculated, in a supercell of 48 atoms whose images lie 9.6 Å apart. There, at one mean-value k-point, away from Γ, VASP relaxed eight defect structures with PBEsol, and then, with r²SCAN, the best at each charge that the defect held. A relaxation stops, often at its first step in the second functional, once it is predicted to gain under 4 meV more in the first or 8 meV in the second, and that gain is counted. One that runs out of steps may have up to 50 meV left. The size correction (after Kumagai and Oba) uses a static permittivity of 17.3 to 17.9 by axis.", "Only the nearest neighbours are listed, so longer bonds may be left out.", "A shallow level's depth isn't the hybrid's own, since the model takes its mass and permittivity from the study in r²SCAN.", "The remaining notes are on the crystal's structure and ground state.", "Tb and Er are calculated as trivalent, with their 4f electrons held in the core, so those moments and levels are left out. Their PAW files are pslibrary's, regenerated with an added f projector that was set by agreement with VASP.", "r²SCAN puts Cu's and Ag's filled d levels too high, so such a compound's gap is typically 0.6 to 1.1 eV too narrow, and can close."], "caution": "Some of these results are doubtful; see the notes after them.", "values": {"host_band_gap_eV": 1.82, "stable_charges": [0, -1], "transition_levels": [{"charges": "0/-1", "above_valence_band_eV": 0.02, "below_conduction_band_eV": 1.8, "kind": "shallow acceptor"}]}, "structure": {"cell": {"a": 9.553, "b": 9.552, "c": 4.262}, "sites": [["Ag", "4c", 0.25, 0.25, 0], ["Tb", "2a", 0, 0, 0.2108], ["Er", "2b", 0, 0.5, 0.7845], ["Se", "4d", 0.204, 0, 0.7191], ["Se", "4e", 0, 0.3005, 0.2757]], "relaxed_in": "r²SCAN", "starting_structure": "a calculated one from the Open Quantum Materials Database"}, "ground_state": {"method": "r²SCAN", "program": "our DFT code", "energy_above_hull_meV_per_atom": 0, "magnetic_order_without_4f_moments": "none"}, "notes_on_the_results": {"notes": ["VASP then ran HSE06 on two of the defect's structures and on the perfect cell, with the atoms held. Those are the states that were stable in r²SCAN or might become so, and the hybrid hasn't tested any other charge. The valence-band top is the perfect cell's highest level, moved by r²SCAN's step from its k-point to the true top, and the gap of 1.8 eV is HSE06's by our DFT code. The 4f electrons of Tb and Er are held in the core, so any band edge, level or trapping that they would bring is left out.", "As the Fermi level rises through the gap, the defect's charge goes from 0 to −1. (0/−1) is shallow: no deeper state of its hole was found, and a hydrogen-like model with a calculated band mass of 0.56 free-electron masses binds it by roughly 0.024 eV. No positive state was found to be stable in the gap.", "Counting from the valence-band top, the study from r²SCAN's energies, in the same gap, has (0/−1) shallow, about 0.024 eV from the valence-band top by a hydrogen-like model.", "At a charge of −1, it has 6 Se at 2.81 to 2.85 Å, where Er had 6 Se at 2.83 to 2.89 Å.", "In HSE06 some of the charge is in a band at a charge of 0, so that state is left out.", "These further numbers aren't settled. A state at a charge of 0 isn't counted, since some of the charge is in a band. If it is counted, then by HSE06's own states, at 0 and −1, (0/−1) lies 0.05 eV inside the valence band. The energy of so spread a hole depends on the cell. At its one k-point, the perfect crystal's highest filled level lies 0.31 eV below the valence-band top, and the hole gains up to 0.11 eV by exchange with itself."], "on_the_method": {"known_error": "Only two deep acceptors' levels were checked, which were 0.06 and 0.13 eV deeper than measured."}}, "run_times": {"this_property": ["Our DFT code, r²SCAN single point (8 atoms, 48 k-points): 22 s on 4 vCPUs (Intel Xeon).", "Our DFT code, HSE06 single point with band energies (8 atoms, 105 k-points, bands at 3 k-points): 94 s on 16 vCPUs (AMD EPYC).", "Our DFT code, r²SCAN single point with band energies (8 atoms, 108 k-points, bands at 4 k-points): 29 s on 4 vCPUs (Intel Xeon).", "Our DFT code, r²SCAN DFPT Γ-point phonons, permittivity and Born charges with their ground state (8 atoms, 128 k-points, 1,024-point k-mesh for the field's response in a reduced basis): 8.3 min on 16 vCPUs (Intel Xeon).", "pydefect, finite-size charge corrections, 9 runs: 2 s each on 4 vCPUs, summing to 18 s.", "Its runs, timed or not, include those on the perfect crystal, and the semilocal search for the defect's structures."]}}